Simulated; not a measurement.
{"formula": "CaTiPd2", "space_group": "P4/mmm", "property": "relaxed structure and formation energy", "method": {"name": "r²SCAN", "program": "dft", "known_error": "On alloys and other crystals with few anions or none in our tests, it missed measured formation enthalpies by 0.05 eV per atom and volumes by 1.5% on average. Its competing phases and elements may have used any of our builds. Put on one zero, their energies agreed within 0.13 meV per atom in nine of ten, but about one magnetic run in fifty ended in another state."}, "notes": ["A learned potential took the relaxation's first steps, and DFT finished it. No distortion of lower symmetry was looked for, except any that an order of spins or orbitals brings, so the crystal may be unstable against one.", "The hull is built from a list of measured and predicted phases of these elements, in the same method. Most of those were relaxed by a learned potential and then loosely by DFT, which in a few left the potential's cell as it was.", "In our tests the cohesive energies of 22 transition metals missed by 0.4 eV per atom on average, and a compound carries its elements' errors in proportion.", "The states at the Fermi level are averaged over about 0.1 eV.", "Our list of phases has no other structure of this formula, so none was compared."], "values": {"formation_energy_eV_per_atom": -0.592, "energy_above_hull_meV_per_atom": 21, "cohesive_energy_eV_per_atom": 4.33, "band_gap_eV": 0.0, "states_at_fermi_level_per_eV_per_atom": 0.72, "unenhanced_sommerfeld_coefficient_mJ_per_K2_per_mol_of_atoms": 1.7, "density_g_per_cm3": 6.7, "volume_Å3_per_atom": 18.64, "magnetic_order": "none", "dimensions_of_bonding": 3, "is_polar": false, "nearest_neighbours_Å": {"Ti–Pd": 2.68, "Ca–Pd": 3.15}, "neighbours": {"Ca": "8 Pd at 3.15 Å and 4 Ca at 3.23 Å", "Ti": "8 Pd at 2.68 Å and 4 Ti at 3.23 Å", "Pd": "4 Ti at 2.68 Å, 5 Pd (1 at 2.82 and 4 at 3.23 Å) and 4 Ca at 3.15 Å"}, "shortest_distances_of_other_pairs_Å": {"Ca–Ti": 3.57}, "lowest_mixture_of_other_formulas": [{"formula": "CaPd", "space_group": "Cmcm", "share_of_atoms": 0.5, "formation_energy_eV_per_atom": -0.67, "structure_is_by_analogy": true}, {"formula": "Ti2Pd3", "space_group": "Cmcm", "share_of_atoms": 0.312, "formation_energy_eV_per_atom": -0.616, "structure_is_from": "the Materials Project"}, {"formula": "Ti2Pd", "space_group": "I4/mmm", "share_of_atoms": 0.188, "formation_energy_eV_per_atom": -0.453, "structure_is_from": "the Materials Project"}], "energy_above_that_mixture_meV_per_atom": 21}, "structure": {"cell": {"a": 3.231, "c": 7.144}, "sites": [["Ca", "1a", 0, 0, 0], ["Ti", "1b", 0, 0, 0.5], ["Pd", "2h", 0.5, 0.5, 0.303]], "relaxed_in": "r²SCAN", "before_relaxation": {"source": "a calculated one, made by putting other elements into a structure from the Materials Project or the Crystallography Open Database and relaxing it with the learned potential PET-OMat", "space_group": "P4/mmm", "cell": {"a": 3.262, "c": 7.177}, "sites": [["Ca", "1a", 0, 0, 0], ["Ti", "1b", 0, 0, 0.5], ["Pd", "2h", 0.5, 0.5, 0.3019]]}}, "notes_on_the_results": {"notes": ["The formation energy is relative to fcc Ca, ω-Ti (lower in r²SCAN than its usual form) and fcc Pd (ferromagnetic in r²SCAN, unlike the real metal; the moments lower that metal by about 10 meV per Pd atom).", "No lower state came from starting with parallel or opposed spins."]}, "run_times": {"relaxation_and_ground_state": ["The learned potential PET-MAD, first guess at the structure, which DFT may not use (4 atoms): 10 s on 4 vCPUs (AMD EPYC).", "r²SCAN single point, 11 runs: from 5 s (4 atoms, 486 k-points, light settings) to 19 s (8 atoms, 216 k-points, spin-polarised, light settings) on 4 vCPUs (AMD EPYC), summing to 1.9 min.", "r²SCAN relaxation (4 atoms, 486 k-points, 5 steps): 12 s on 4 vCPUs (AMD EPYC).", "r²SCAN relaxation (4 atoms, 2,890 k-points, 4 steps): 8 s on 16 vCPUs (AMD EPYC).", "r²SCAN single point with band energies (4 atoms, 576 k-points, bands at 270 k-points): 17 s on 4 vCPUs (AMD EPYC).", "Together these used 12 vCPU-minutes."]}}